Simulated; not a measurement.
{"formula": "Cu2Au7Al2", "space_group": "Immm", "property": "plasma frequency and Fermi velocity", "method": {"name": "r²SCAN", "program": "The DFT code and BoltzTraP2 26.3.1", "known_error": "In our tests on 28 metals, its plasma frequencies missed the measured ones by 13% in the median and were mostly too high, most of all in the magnets Fe and FeSn, at 1.7 and 2.6 times the measured."}, "notes": ["BoltzTraP2 interpolated the bands from 3749 irreducible k-points. The sums over the Fermi surface are at 300 K, without spin–orbit coupling. The plasma frequency is Drude's, unscreened. All electrons are taken to have one mean free path λ, which isn't calculated. Correlations that make electrons heavier are left out."], "values": {"plasma_frequency_eV": 6.45, "rms_fermi_velocity_1e5_m_per_s": 9.98, "resistivity_times_mean_free_path_1e-16_ohm_m2": 12.4, "lowest_plasma_frequency_eV": 6.0, "highest_plasma_frequency_eV": 6.87, "resistivity_times_mean_free_path_along_best_axis_1e-16_ohm_m2": 11.0, "resistivity_times_mean_free_path_along_worst_axis_1e-16_ohm_m2": 14.6}, "structure": {"cell": {"a": 4.111, "b": 8.703, "c": 10.028}, "sites": [["Cu", "4g", 0, 0.2181, 0], ["Au", "2b", 0, 0.5, 0.5], ["Au", "4j", 0.5, 0, 0.3568], ["Au", "8l", 0, 0.2255, 0.3457], ["Al", "4i", 0, 0, 0.1785]], "relaxed_in": "r²SCAN", "starting_structure": "a calculated one from the Alexandria database"}, "ground_state": {"method": "r²SCAN", "program": "dft", "energy_above_hull_meV_per_atom": 53, "magnetic_order": "none"}, "notes_on_the_results": {"notes": ["The plasma frequency is 6.87 eV along a, 6.46 along b and 6.00 along c, with a root mean square of 6.45. On their own k-mesh, these sums have 0.26 states per eV and atom at the Fermi level.", "The resistivity times λ is 11.0 × 10⁻¹⁶ Ω m² along a, 12.2 along b and 14.6 along c, with a harmonic mean of 12.4."]}, "run_times": {"this_property": ["r²SCAN single point with band energies, 14 runs (11 atoms, 288 k-points): from 5 s (bands at 78 k-points) to 60 s (bands at 749 k-points) on 16 vCPUs, summing to 6.1 min.", "BoltzTraP2, band interpolation and Boltzmann transport, 4 runs (11 atoms, 6 bands): from 12 s (524 irreducible k-points) to 17 s (1,362 irreducible k-points) on 4 vCPUs (AMD EPYC), summing to 56 s.", "BoltzTraP2, band interpolation and Boltzmann transport (11 atoms, 6 bands, 3,749 irreducible k-points): 52 s on 32 vCPUs (AMD EPYC).", "Together these used 2.2 vCPU-hours."]}}